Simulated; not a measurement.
{"formula": "Ca3LaSn12", "space_group": "P4/mmm", "property": "electric field gradients and quadrupole couplings", "method": {"name": "r²SCAN", "program": "dft", "known_error": "In our tests on 74 crystals, 83 quadrupole couplings of various elements lay typically 10% from the measured ones, and within 25% four times in five, though small ones can be far off."}, "notes": ["The gradients are for atoms at rest. Vzz is the tensor's principal value of largest size. A coupling is the size of eQVzz/h, for the isotope's tabulated quadrupole moment Q (Stone, IAEA, INDC(NDS)-0833, 2021). A site's number counts its element's sites in the structure's order.", "Spin–orbit coupling is left out, which can move the gradients at and beside Sn. In our tests it moved some heavy elements' by next to nothing, and Bi's in Bi₂Se₃ by over half.", "The remaining notes are on the crystal's structure and ground state.", "r²SCAN puts grey tin, the reference for Sn, about 0.1 eV per atom too far below white tin, the metal (against the real difference in Mehl et al., arXiv:2010.07168). So a metal's formation energy can be about 0.1 eV too high for each Sn atom, as our fit to measured intermetallics also finds, with a wide scatter. That changes its energy above the hull only where elemental Sn is a competing phase."], "caution": "Some of these results are doubtful; see the notes after them.", "structure": {"cell": {"a": 4.76, "c": 18.961}, "sites": [["Ca", "1a", 0, 0, 0], ["Ca", "2g", 0, 0, 0.249], ["La", "1b", 0, 0, 0.5], ["Sn", "1c", 0.5, 0.5, 0], ["Sn", "1d", 0.5, 0.5, 0.5], ["Sn", "2h", 0.5, 0.5, 0.2476], ["Sn", "4i", 0, 0.5, 0.1241], ["Sn", "4i", 0, 0.5, 0.3711]], "relaxed_in": "r²SCAN", "starting_structure": "a calculated one from the Alexandria database"}, "values": {"sites": {"Ca1": {"Vzz_1e21_V_per_m2": -0.07, "asymmetry": 0.0, "isotope": "43Ca", "quadrupole_coupling_size_MHz": 0.069, "highest_NQR_line_MHz": 0.015}, "Ca2": {"Vzz_1e21_V_per_m2": -0.06, "asymmetry": 0.0, "isotope": "43Ca", "quadrupole_coupling_size_MHz": 0.056, "highest_NQR_line_MHz": 0.012}, "La": {"Vzz_1e21_V_per_m2": 0.74, "asymmetry": 0.0, "Vzz_axis": "along c", "isotope": "139La", "quadrupole_coupling_size_MHz": 3.67, "highest_NQR_line_MHz": 0.785}, "Sn1": {"Vzz_1e21_V_per_m2": 12.7, "asymmetry": 0.0}, "Sn2": {"Vzz_1e21_V_per_m2": 20.2, "asymmetry": 0.0}, "Sn3": {"Vzz_1e21_V_per_m2": 11.9, "asymmetry": 0.0}, "Sn4": {"Vzz_1e21_V_per_m2": 13.4, "asymmetry": 0.02}, "Sn5": {"Vzz_1e21_V_per_m2": 15.1, "asymmetry": 0.03}}}, "ground_state": {"method": "r²SCAN", "program": "dft", "energy_above_hull_meV_per_atom": 41, "magnetic_order": "none"}, "notes_on_the_results": {"notes": ["At La, a coarser mesh of k-points changes the gradient by 16%.", "At Ca1, Ca2, Sn1, Sn2, Sn3, Sn4 and Sn5, a coarser mesh of k-points may change the gradient by up to a quarter, or by 0.04 × 10²¹ V/m² where it is small."]}, "run_times": {"this_property": ["r²SCAN single point with electric field gradients, 2 runs (16 atoms): 12 s (256 k-points) and 17 s (484 k-points) on 16 vCPUs (AMD EPYC)."]}}